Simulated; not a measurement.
{"formula": "Ba2MgGe2O7", "space_group": "P-42_1m", "property": "large polarons", "method": {"name": "r²SCAN, by Fröhlich's model and Feynman's solution of it, from the band masses, the Born charges and the vibrations at Γ", "program": "dft", "known_error": "In our tests on six simple semiconductors and halides, the electrons' coupling lay within 20% of the value that follows from measurements in five (listed by Devreese, arXiv:cond-mat/0004497) and was half of it in CuCl (whose measured phonon we took from memory), and holes, edges of d or f bands and compounds of Pb, Bi or Po weren't tested."}, "notes": ["Masses are in electron masses, at the polar phonons' energy from each band edge, and α is the Fröhlich coupling. The model leaves out short-range forces, which can trap a carrier whatever its α.", "Here k is in the reciprocal vectors of the cell that is given.", "The remaining notes are on the crystal's structure and ground state.", "The gap in r²SCAN is typically 20 to 30% too narrow, by our tests."], "structure": {"cell": {"a": 8.387, "c": 5.562}, "sites": [["Ba", "4e", 0.1651, 0.6651, 0.491], ["Mg", "2a", 0, 0, 0], ["Ge", "4e", 0.3589, 0.8589, 0.0421], ["O", "2c", 0, 0.5, 0.8393], ["O", "4e", 0.3612, 0.8612, 0.7315], ["O", "8f", 0.0793, 0.1829, 0.8142]], "relaxed_in": "r²SCAN", "starting_structure": "a calculated one from the Materials Project"}, "values": {"electron_frohlich_coupling": 2.47, "electron_polaron_binding_meV": 123, "electron_polaron_mass_m_e": 0.68, "hole_frohlich_coupling": null, "hole_polaron_binding_meV": null, "hole_polaron_mass_m_e": null, "mean_longitudinal_polar_phonon_meV": 48}, "ground_state": {"method": "r²SCAN", "program": "dft", "energy_above_hull_meV_per_atom": 0, "magnetic_order": "none"}, "notes_on_the_results": {"notes": ["ε∞ is 2.99 and ε₀ is 8.48, and 1/ε∞ − 1/ε₀, as a mean over directions, is 0.217. The longitudinal polar modes that screen most lie between 21 and 100 meV. One mean stands for them only roughly.", "Electrons, at Γ: the conductivity mass is 0.42, and α uses ⟨√m⟩² = 0.42. Summed over the polar modes, α is 2.47, and with a mean phonon of 48 meV the length √(ħ/2mω) is 13.7 Å. The polaron is bound by 123 meV, and its mass is 0.68.", "Holes, at a point near k = (0.33, 0.33, 0.5): their bands are flat in some direction, so they have no mass, and the model doesn't apply."]}, "run_times": {"this_property": ["r²SCAN DFPT Γ-point phonons, permittivity and Born charges with their ground state (24 atoms, 24 k-points, 96-point k-mesh for the field's response in a reduced basis): 4.5 min on 16 vCPUs (AMD EPYC).", "r²SCAN single point with band energies, 2 runs (24 atoms, 24 k-points): 18 s (bands at 49 k-points) and 27 s (bands at 91 k-points) on 16 vCPUs (AMD EPYC).", "Together these used 83 vCPU-minutes."]}}